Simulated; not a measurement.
{"formula": "NbAu3", "space_group": "P4/mmm", "property": "relaxed structure and formation energy", "method": {"name": "r²SCAN", "program": "our DFT code", "known_error": "On alloys and other crystals with few anions or none in our tests, it missed measured formation enthalpies by 0.05 eV per atom and volumes by 1.5% on average. Its competing phases and elements may have used any of our builds. Put on one zero, their energies agreed within 0.13 meV per atom in nine of ten, but about one magnetic run in fifty ended in another state."}, "notes": ["A learned potential took the relaxation's first steps, and DFT finished it. No distortion of lower symmetry was looked for, except any that an order of spins or orbitals brings, so the crystal may be unstable against one.", "The values with spin–orbit coupling rest on a further run, with no atom moved. All the others leave it out. In our tests on six compounds, our DFT code and VASP differed by 0.01 eV per atom on average in the coupling's effect on the formation energy.", "The hull is built from a list of measured and predicted phases of these elements, in the same method. Most of those were relaxed by a learned potential and then loosely by DFT, which in a few left the potential's cell as it was.", "In our tests the cohesive energies of 22 transition metals missed by 0.4 eV per atom on average, and a compound carries its elements' errors in proportion.", "The states at the Fermi level are averaged over about 0.1 eV.", "A label such as Au1 counts that element's sites, in the structure's order.", "The formation energy is relative to bcc Nb and fcc Au.", "Our list of phases has no other structure of this formula, so none was compared."], "structure": {"cell": {"a": 2.913, "c": 8.245}, "sites": [["Nb", "1a", 0, 0, 0], ["Au", "1b", 0, 0, 0.5], ["Au", "2h", 0.5, 0.5, 0.2438]], "relaxed_in": "r²SCAN", "before_relaxation": {"source": "a calculated one from the Alexandria database", "space_group": "P4/mmm", "cell": {"a": 2.936, "c": 8.338}, "sites": [["Nb", "1a", 0, 0, 0], ["Au", "1b", 0, 0, 0.5], ["Au", "2h", 0.5, 0.5, 0.2426]]}}, "values": {"formation_energy_eV_per_atom": -0.123, "energy_above_hull_meV_per_atom": 3, "cohesive_energy_eV_per_atom": 4.3, "band_gap_eV": 0.0, "states_at_fermi_level_per_eV_per_atom": 0.53, "unenhanced_sommerfeld_coefficient_mJ_per_K2_per_mol_of_atoms": 1.26, "density_g_per_cm3": 16.23, "volume_Å3_per_atom": 17.49, "magnetic_order": "none", "formation_energy_with_spin_orbit_eV_per_atom": -0.138, "band_gap_with_spin_orbit_eV": 0.0, "states_at_fermi_level_with_spin_orbit_per_eV_per_atom": 0.56, "dimensions_of_bonding": 3, "is_polar": false, "nearest_neighbours_Å": {"Nb–Au": 2.88, "Au–Au": 2.91}, "neighbours": {"Nb": "8 Au at 2.88 Å and 4 Nb at 2.91 Å [cuboctahedron]", "Au1": "12 Au (4 at 2.91 and 8 at 2.95 Å) [cuboctahedron]", "Au2": "4 Nb at 2.88 Å and 8 Au (4 at 2.91 and 4 at 2.95 Å) [cuboctahedron]"}, "lowest_mixture_of_other_formulas": [{"formula": "NbAu2", "space_group": "P6/mmm", "share_of_atoms": 0.75, "formation_energy_eV_per_atom": -0.168, "structure_is_from": "the Materials Project"}, {"formula": "Au", "share_of_atoms": 0.25}], "energy_above_that_mixture_meV_per_atom": 3}, "notes_on_the_results": {"notes": ["The relaxed crystal is itself among the listed phases, one from Alexandria.", "No lower state came from starting with parallel or opposed spins."]}, "run_times": {"relaxation_and_ground_state": ["The learned potential PET-MAD, first guess at the structure, which DFT may not use (4 atoms): 10 s on 4 vCPUs (Intel Xeon).", "Our DFT code, r²SCAN single point, 11 runs: from 5 s (4 atoms, 432 k-points, light settings) to 19 s (8 atoms, 288 k-points, spin-polarised, light settings) on 4 vCPUs (AMD EPYC), summing to 1.8 min.", "Our DFT code, r²SCAN relaxation (4 atoms, 486 k-points, 6 steps): 8 s on 4 vCPUs (AMD EPYC).", "Our DFT code, r²SCAN relaxation (4 atoms, 3,072 k-points, 6 steps): 15 s on 16 vCPUs (AMD EPYC).", "Our DFT code, r²SCAN single point with band energies (4 atoms, 600 k-points, bands at 288 k-points): 10 s on 4 vCPUs (AMD EPYC).", "Our DFT code, r²SCAN single point with density of states (4 atoms, 2,000 k-points): 14 s on 4 vCPUs (AMD EPYC).", "Our DFT code, r²SCAN+SOC single point with density of states (4 atoms, 2,000 k-points): 14 s on 16 vCPUs (AMD EPYC).", "Together these used 18 vCPU-minutes."]}}